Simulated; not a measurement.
{"formula": "Sr4ZrN4", "space_group": "P-1", "property": "refractive index and optical absorption", "method": {"name": "r²SCAN by independent particles, moved to HSE06's gap, without excitons, local fields, phonons or spin–orbit coupling", "program": "dft", "known_error": "In our tests on 54 crystals with direct gaps over 1.2 eV, it missed the refractive index measured below the gap by 3% on average, while Abbe numbers were about a quarter too high, and absorption near the edge was often only half the measured."}, "notes": ["The onsets share the error of HSE06's gap. In our tests on 150 semiconductors to which it gave 1 to 4 eV, HSE06 missed the measured gap by 0.3 eV on average, and was up to about 1 eV too narrow in ionic ones.", "The remaining notes are on the crystal's structure and ground state.", "The gap in r²SCAN is typically 20 to 30% too narrow, by our tests."], "caution": "Some of these results are doubtful; see the notes after them.", "values": {"refractive_index_at_long_wavelengths": 2.35, "electronic_permittivity": 5.55, "refractive_index_at_589_nm": 2.57, "refractive_index_at_589_nm_by_polarisation": {"at 32° from a": 2.52, "at 58° from a": 2.55, "at 43° from b": 2.64}, "birefringence_at_long_wavelengths": 0.061, "birefringence_at_589_nm": 0.117, "abbe_number": null, "onset_of_direct_absorption_at_1_per_μm_eV": 2.49, "onset_above_band_gap_eV": 0.73, "onset_of_direct_absorption_at_10_per_μm_eV": 3.01, "direct_absorption_at_589_nm_per_μm": 0.15, "efficiency_of_an_ideal_solar_cell_0.5_μm_thick_by_direct_absorption_percent": 11.3}, "structure": {"cell": {"a": 6.48, "b": 6.47, "c": 9.686, "alpha": 79.84, "beta": 71.52, "gamma": 67.68}, "sites": [["Sr", "2i", 0.0199, 0.2693, 0.4283], ["Sr", "2i", 0.0934, 0.7552, 0.1794], ["Sr", "2i", 0.2624, 0.2518, 0.0181], ["Sr", "2i", 0.4546, 0.2338, 0.6059], ["Zr", "2i", 0.3481, 0.7156, 0.7595], ["N", "2i", 0.1391, 0.516, 0.804], ["N", "2i", 0.2037, 0.9718, 0.6159], ["N", "2i", 0.3235, 0.4826, 0.3692], ["N", "2i", 0.3399, 0.8691, 0.9347]], "relaxed_in": "r²SCAN", "starting_structure": "a calculated one from the Materials Project"}, "ground_state": {"method": "r²SCAN", "program": "dft", "energy_above_hull_meV_per_atom": 0, "magnetic_order": "none"}, "notes_on_the_results": {"notes": ["Every transition is moved up by 0.51 eV, which makes the least direct gap 1.88 eV, as in HSE06. The band gap in HSE06 is 1.76 eV, and without phonons nothing is absorbed between the two.", "The transition across r²SCAN's least direct gap, at Γ, is weak: its Kane energy 2|p|²/m is 0.03 eV, as a mean over polarisations. The first transition at that point whose mean Kane energy is 1 eV or more lies 1.20 eV higher.", "Direct absorption that is under 1 per μm, but can still matter in a thick piece, begins at the least direct gap of 1.88 eV.", "Some polarisation reaches 1 per μm at 2.37 eV, and at 2.64 eV all of them do, a spread of 0.26 eV. The first polarisation lies at 44° from b and the last at 49° from b, 88° apart.", "Up to 9 eV, the mean ε₂, smoothed, has a peak of 6.2 at 5.1 eV.", "Light of 589 nm lies above the direct gap, so the index there is the real part of a complex one, which we haven't tested and which can change fast with the wavelength. The mean index rises by 0.2965 from 656 to 486 nm, for an Abbe number of 5.3, which doesn't count, since the crystal absorbs at or near those wavelengths.", "Sunlight (AM1.5G) offers 20.7 mA/cm² above the band gap of 1.76 eV, of which a film 500 nm thick on a mirror, with no reflection at its front, absorbs 8.5 by direct transitions. With only the radiative loss of a perfect absorber with that gap, a film's efficiency would be 11.3%."]}, "run_times": {"this_property": ["HSE06 single point with band energies (18 atoms, 60 k-points, bands at 6 k-points): 37 s on 32 vCPUs (AMD EPYC).", "r²SCAN single point with independent-particle optics, 2 runs (18 atoms, 60 k-points): 16 s (1 k-point for the optics, 76 empty bands) and 3.6 min (119 empty bands) on 16 vCPUs (AMD EPYC).", "Together these used 82 vCPU-minutes."]}}